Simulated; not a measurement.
{"formula": "Gd2GeI2", "space_group": "P-3m1", "property": "magnetic ordering temperature, exchange couplings and magnons", "method": {"name": "r²SCAN+rVV10 fit to collinear orders' energies, with a classical Monte Carlo", "program": "The DFT code and UppASD 6.0.2", "known_error": "Our tests had too few crystals with such spins to give its error."}, "notes": ["The couplings are from the energies of collinear orders, with the relaxed crystal held. 14 runs were made, in cells of up to 20 atoms. The k-meshes have 36 to 144 points.", "The Curie–Weiss temperature is much rougher than an ordering temperature, and can have the wrong sign where couplings compete.", "A coupling's neighbours are the number of such pairs that an atom of its first site has, on average.", "With the same couplings, quantum spins S would have mean-field and Curie–Weiss temperatures (S + 1)/S times as large as these classical ones.", "The model leaves out the spins' dipolar energy, which matters where they order at a few kelvin.", "The values leave out spin–orbit coupling.", "The remaining notes are on the crystal's structure and ground state.", "r²SCAN+rVV10 can choose the wrong magnetic order, or give one to a crystal that really has none."], "caution": "Some of these results are doubtful; see the notes after them.", "values": {"neel_temperature_K": 19, "mean_field_temperature_K": 40, "curie_weiss_temperature_K": -72, "model_keeps_the_order": true, "magnon_bandwidth_meV": 3.9, "fastest_magnon_speed_km_per_s": 2.1, "mean_spins_with_what_they_induce_μB": {"Gd": 7.0}, "chief_couplings": [{"pair": "Gd–Gd", "distance_Å": 4.0, "neighbours": 3, "spins": "33% opposed", "J_meV": -1.2}, {"pair": "Gd–Gd", "distance_Å": 4.25, "neighbours": 6, "spins": "67% opposed", "J_meV": -0.91}, {"pair": "Gd–Gd", "distance_Å": 5.84, "neighbours": 3, "spins": "opposed", "J_meV": -3.21}]}, "structure": {"cell": {"a": 4.253, "c": 10.645}, "sites": [["Gd", "2d", "1/3", "2/3", 0.1484], ["Ge", "1a", 0, 0, 0], ["I", "2d", "1/3", "2/3", 0.6627]], "relaxed_in": "r²SCAN+rVV10", "starting_structure": "a calculated one from the Open Quantum Materials Database"}, "ground_state": {"method": "r²SCAN+rVV10", "program": "dft", "energy_above_hull_meV_per_atom": 0, "magnetic_order": "antiferromagnetic"}, "notes_on_the_results": {"notes": ["They are fitted to E = −Σ J e·e over pairs of unit vectors, so a positive J favours parallel spins. There are 6 couplings, out to 7.9 Å, which take in those of longer bonds. Of the couplings, 3 are too small to tell from none, and taken as none. The fit misses the energies by 0.10 meV per spin, where those energies span 15 meV per spin.", "All of one atom's couplings add up to: Gd +10.2 meV. In such a sum each counts as positive where it favours this order. In the model, parallel spins lie 14 meV per spin above this order, with the structure held.", "In the model this order is stable against every small turn, so no spiral, canting or other order lies lower.", "In one direction its order has next to no stiffness, since its layers or chains are hardly coupled or since couplings cancel, and a lone layer or chain of such spins never quite orders. So the Monte Carlo's figure is only an estimate: the temperature at which the order spreads across the finite sample that was simulated, or across one of its layers. Whether and where the real crystal orders would depend on its anisotropy and on quantum fluctuations, which are left out.", "The magnons are from linear spin-wave theory without anisotropy. The long waves' speed in the slowest direction couldn't be settled.", "The remaining notes are on the crystal's structure and ground state.", "In r²SCAN+rVV10, a gap as narrow as this crystal's is often half the real one, or less."]}, "run_times": {"this_property": ["r²SCAN+rVV10 single point, 9 runs (spin-polarised): from 6 s (10 atoms, 60 k-points) to 30 s (20 atoms, 36 k-points) on 16 vCPUs, summing to 2.0 min.", "r²SCAN+rVV10 single point, 5 runs (spin-polarised): from 12 s (5 atoms, 144 k-points) to 30 s (10 atoms, 98 k-points) on 4 vCPUs (Intel Xeon), summing to 1.8 min.", "UppASD, classical Heisenberg Monte Carlo temperature scan with the model's ground state and spin waves (4 spins and 24 couplings per cell, supercells of some thousands of spins): 28 s on 16 vCPUs (AMD EPYC).", "Together these used 46 vCPU-minutes."]}}